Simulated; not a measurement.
{"formula": "Sr2UO5", "space_group": "P2_1/c", "property": "refractive index and optical absorption", "method": {"name": "r²SCAN by independent particles, moved to HSE06's gap, without excitons, local fields, phonons or spin–orbit coupling", "program": "dft", "known_error": "In our tests on 54 crystals with direct gaps over 1.2 eV, it missed the refractive index measured below the gap by 3% on average, while Abbe numbers were about a quarter too high, and absorption near the edge was often only half the measured."}, "notes": ["The onsets share the error of HSE06's gap. In our three tests on gaps that end in an empty f level, HSE06 without spin–orbit coupling lay 0 to 1.1 eV above the measured optical gap.", "The remaining notes are on the crystal's structure and ground state.", "Where empty 5f levels set the gap, that in r²SCAN can be far narrower than a hybrid functional's, and we haven't tested it against measurement.", "With spin–orbit coupling a gap in r²SCAN is usually too narrow, so it needn't be nearer the real one than the gap without."], "caution": "Some of these results are doubtful; see the notes after them.", "structure": {"cell": {"a": 8.1, "b": 5.678, "c": 11.928, "beta": 108.52}, "sites": [["Sr", "4e", 0.1566, 0.0689, 0.3186], ["Sr", "4e", 0.339, -0.0011, 0.6377], ["U", "2a", 0, 0, 0], ["U", "2b", 0.5, 0, 0], ["O", "4e", 0.0184, 0.2401, 0.6207], ["O", "4e", 0.1081, 0.7086, 0.642], ["O", "4e", 0.2507, 0.1538, 0.9986], ["O", "4e", 0.3948, 0.7019, 0.9262], ["O", "4e", 0.4449, 0.1703, 0.8349]], "relaxed_in": "r²SCAN", "starting_structure": "a calculated one from the Materials Project"}, "values": {"refractive_index_at_long_wavelengths": 1.91, "electronic_permittivity": 3.66, "refractive_index_at_589_nm": 1.95, "refractive_index_at_589_nm_by_polarisation": {"at 7° from a": 1.89, "along b": 1.98, "nearly perpendicular to the ab plane": 1.99}, "birefringence_at_long_wavelengths": 0.091, "birefringence_at_589_nm": 0.093, "abbe_number": 33, "onset_of_direct_absorption_at_1_per_μm_eV": 4.51, "onset_above_band_gap_eV": 0.42, "onset_of_direct_absorption_at_10_per_μm_eV": 5.03, "direct_absorption_at_589_nm_per_μm": 0, "efficiency_of_an_ideal_solar_cell_0.5_μm_thick_by_direct_absorption_percent": 0.0}, "ground_state": {"method": "r²SCAN", "program": "dft", "energy_above_hull_meV_per_atom": 0, "magnetic_order": "none"}, "notes_on_the_results": {"notes": ["Every transition is moved up by 1.65 eV, which makes the least direct gap 4.11 eV, as in HSE06. The band gap in HSE06 is 4.09 eV, and without phonons nothing is absorbed between the two.", "The transition across r²SCAN's least direct gap, at Γ, is forbidden or nearly so: its Kane energy 2|p|²/m is under 0.01 eV. The first transition at that point whose mean Kane energy is 1 eV or more lies 2.68 eV higher.", "Direct absorption that is under 1 per μm, but can still matter in a thick piece, begins at the least direct gap of 4.11 eV.", "Some polarisation reaches 1 per μm at 4.28 eV, and at 4.55 eV all of them do, a spread of 0.27 eV. The first polarisation lies at 5° from a and the last at 3° from a, 8° apart. In between, the strongest absorption falls back to 0.55 per μm, at 4.42 eV.", "Up to 11 eV, the mean ε₂, smoothed, has peaks of 2.6 at 5.5 eV, 4.0 at 8.1 eV and 3.7 at 9.9 eV.", "With an empty 5f shell, the real absorption can begin far under HSE06's gap. UO₃'s begins about 1 eV under it (Wei et al., Chem. Sci. 16, 6744, 2025), and uranyl salts absorb from 2.5 eV (Skrodzki et al., Sci. Rep. 8, 11629, 2018), though our HSE06 gives UO₂F₂ a gap of 5.0 eV. If p, d or f levels of uranium form a band edge, spin–orbit coupling mixes them, which can brighten a weak or forbidden transition, though not one that parity forbids, and can shrink the spread between polarisations. r²SCAN misplaces the f levels of uranium, so the transitions from or to them are unreliable.", "Spin–orbit coupling, which is left out, narrows the least direct gap by 0.38 eV, and may move the onsets by as much."]}, "run_times": {"this_property": ["HSE06 single point with band energies (32 atoms, 18 k-points, bands at 8 k-points): 7.0 min on 16 vCPUs (AMD EPYC).", "r²SCAN single point with independent-particle optics, 2 runs (32 atoms, 36 k-points): 32 s (1 k-point for the optics, 136 empty bands) and 7.2 min (194 empty bands) on 16 vCPUs (AMD EPYC).", "Together these used 3.9 vCPU-hours."]}}